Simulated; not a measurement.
{"formula": "TiNbCo4", "space_group": "F-43m", "property": "relaxed structure and formation energy", "method": {"name": "r²SCAN", "program": "dft", "known_error": "On magnetic metals in our tests, it missed measured formation enthalpies by 0.08 eV per atom and volumes by 2% on average. Its competing phases and elements may have used any of our builds. Put on one zero, their energies agreed within 0.13 meV per atom in nine of ten, but about one magnetic run in fifty ended in another state."}, "notes": ["A learned potential took the relaxation's first steps, and DFT finished it. No distortion of lower symmetry was looked for, except any that an order of spins or orbitals brings, so the crystal may be unstable against one.", "The hull is built from a list of measured and predicted phases of these elements, in the same method. Most of those were relaxed by a learned potential and then loosely by DFT, which in a few left the potential's cell as it was.", "In our tests the cohesive energies of 22 transition metals missed by 0.4 eV per atom on average, and a compound carries its elements' errors in proportion.", "The states at the Fermi level are averaged over about 0.1 eV.", "The formation energy is relative to ω-Ti (lower in r²SCAN than its usual form), bcc Nb and ferromagnetic fcc Co (lower in r²SCAN than its usual form).", "Our list of phases has no other structure of this formula, so none was compared.", "r²SCAN puts the magnetic metals Cr, Fe and Co too low in energy beside many of their compounds, so one that has been made can seem unstable, most of all where that element is among its competing phases. In our tests, the formation energies of CoSb, Co₂P, Zr₂Co, HfCo₂, FeGe, FeSi and Cr₃Si lay about 0.1 to 0.2 eV per atom above measured ones, but those of Pt's alloys with Cr or Fe (CrPt₃, FePt, FePt₃ and Fe₃Pt) lay about as far below.", "r²SCAN can give a metal moments that are too large, or that the real one lacks, and can choose the wrong order."], "values": {"formation_energy_eV_per_atom": -0.118, "energy_above_hull_meV_per_atom": 60, "cohesive_energy_eV_per_atom": 5.12, "band_gap_eV": 0.0, "states_at_fermi_level_per_eV_per_atom": 1.04, "unenhanced_sommerfeld_coefficient_mJ_per_K2_per_mol_of_atoms": 2.44, "density_g_per_cm3": 8.23, "volume_Å3_per_atom": 12.66, "magnetic_order": "ferromagnetic", "kind_of_order_is_decided_in_this_method": true, "net_moment_μB_per_formula_unit": 5.34, "dimensions_of_bonding": 3, "is_polar": false, "nearest_neighbours_Å": {"Co–Co": 2.38, "Nb–Co": 2.79, "Ti–Co": 2.79}, "neighbours": {"Ti": "12 Co at 2.79 Å and 4 Nb at 2.91 Å", "Nb": "12 Co at 2.79 Å and 4 Ti at 2.91 Å", "Co": "6 Co at 2.38 Å, 3 Nb at 2.79 Å and 3 Ti at 2.79 Å [icosahedron]"}, "lowest_mixture_of_other_formulas": [{"formula": "NbCo", "space_group": "Pm-3m", "share_of_atoms": 0.333, "formation_energy_eV_per_atom": -0.127, "structure_is_from": "the Materials Project"}, {"formula": "TiCo", "space_group": "Pm-3m", "share_of_atoms": 0.333, "formation_energy_eV_per_atom": -0.408, "structure_is_from": "the Materials Project"}, {"formula": "Co", "share_of_atoms": 0.333}], "energy_above_that_mixture_meV_per_atom": 60}, "structure": {"cell": {"a": 6.722}, "sites": [["Ti", "4a", 0, 0, 0], ["Nb", "4c", 0.25, 0.25, 0.25], ["Co", "16e", 0.6249, 0.6249, 0.6249]], "relaxed_in": "r²SCAN", "before_relaxation": {"source": "a calculated one from the Alexandria database", "space_group": "F-43m", "cell": {"a": 6.692}, "sites": [["Ti", "4a", 0, 0, 0], ["Nb", "4c", 0.25, 0.25, 0.25], ["Co", "16e", 0.6257, 0.6257, 0.6257]]}}, "notes_on_the_results": {"notes": ["The relaxed crystal is itself among the listed phases, one from Alexandria."]}, "run_times": {"relaxation_and_ground_state": ["The learned potential PET-OMat, first guess at the structure, which DFT may not use (6 atoms): 7 s on 4 vCPUs (Intel Xeon).", "r²SCAN single point, 13 runs: from 6 s (6 atoms, 5×5×5 k-mesh, spin-polarised) to 47 s (12 atoms, 216 k-points, spin-polarised, light settings) on 4 vCPUs (AMD EPYC), summing to 4.5 min.", "r²SCAN single point (12 atoms, 864 k-points, spin-polarised): 23 s on 16 vCPUs (AMD EPYC).", "r²SCAN relaxation (6 atoms, 8×8×8 k-mesh, spin-polarised, 5 steps): 22 s on 4 vCPUs (AMD EPYC).", "r²SCAN relaxation, 3 runs (spin-polarised): from 18 s (12 atoms, 256 k-points, 7 steps) to 22 s (12 atoms, 256 k-points, 5 steps) on 16 vCPUs (AMD EPYC), summing to 58 s.", "r²SCAN single point with band energies (6 atoms, 12×12×12 k-mesh, bands at 108 k-points, spin-polarised): 43 s on 4 vCPUs (AMD EPYC).", "Together these used 44 vCPU-minutes."]}}